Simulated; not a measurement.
{"defect": "a dangling bond on Si, backed by three C", "passivant": "F", "place": "0.7 Å into the 4H-SiC from interface 1, the Si face, (0001), of 4H-SiC under nitrided SiO₂", "stack": "nitrided SiO₂ on the polar faces of 4H-SiC", "series": ["one dangling bond's passivants (at H183, a dangling bond on Si, backed by three C) in a stack of nitrided SiO₂ on the polar faces of 4H-SiC, by the passivant", "F on the dangling bonds in a stack of nitrided SiO₂ on the polar faces of 4H-SiC"], "model": "The clean cell has 283 atoms and is 11.1 × 11.1 Å in the plane. It repeats 15 Å of 4H-SiC and 12 Å of amorphous SiO₂, with no vacuum. In the plane the 4H-SiC has r²SCAN's lattice constant (a = 3.078 Å). The film is one small, fully bonded network of about 2.3 g/cm³, which stands in for the glass. It has five N atoms near interface 1, but its band edges and permittivity are taken as the pure oxide's. Interface 1 has six Si–O and five Si–N bonds to the film, with one C adatom on three Si. Interface 2 has three C–Si and three C–O bonds to the film, with eight threefold N atoms in place of C. The cell is one of 48 networks that were annealed by switching bonds under a model of springs, with three H atoms on chosen sorts of site. The learned potential PET-MAD relaxed the lowest, and r²SCAN chose among eight for a low energy, a clean gap, a small field in the channel and a usual density. The cell was aged until 47 anneals and pushes with PET-MAD proposed nothing that r²SCAN put 0.01 eV lower. r²SCAN then relaxed its atoms and its period. A real interface has many local structures, and this is only one.", "method": "Plane-wave PAW DFT in our DFT code, with waves that fade out about a cutoff of 510 eV and end at 561, the one k-point (¼, ¼, ¼) and 0.01 eV of Gaussian smearing. The meta-GGA r²SCAN and the screened hybrid HSE06 each relaxed all the atoms, at a fixed lattice. The learned potential PET-MAD, which knows no charge, relaxed 12 starts of the bare defect and 40 with the passivant, and proposed their forms. Rough neutral single points, and then the relaxed states' orbitals, suggested which charges could be stable with the Fermi level between about -1.6 and 4.7 eV on HSE06's scale below. No charge past ±4 was tried, nor past ±2 in a cell that differs from the clean one only by an O atom or an added H. r²SCAN relaxed the likeliest forms, and any that were built by rule, with the charge +1, 0 or −1 when bare and +2, +1 or 0 with the passivant. In each charge that the passivated one held, it also relaxed any new form among the lowest two that another learned potential found from those forms and 32 or more distortions. For the passivated defect that search had two rounds, whose starts and forms are counted together, repeats included. The second had more and other distortions, and handed up to twice as many forms to r²SCAN. HSE06 relaxed the lowest of them, and further starts. Each charge's lowest state was then solved again with a free spin and a search for lower electronic states. A charge counts only if it stays at the defect, and its periodic images are removed by this study's own solution of Komsa and Pasquarello's model for layered dielectrics. The single points are only of the charges that HSE06 holds. So small a cell can't show a shallow level. A layer's band edges are calculated apart, in the same functional on a k-mesh, and lined up by the potential at its inner atoms. They are the bulk material's, and lack a thin layer's confinement, though a monolayer's are those of the lone sheet. A crystal's have r²SCAN's shift from spin–orbit coupling, which nothing else has, and a glass's lie in the tails of its bands. No energy has vibrations or temperature.", "known_errors": "Against 10 measured activation energies of H₂'s reaction with dangling bonds and of the H's loss, with zero-point terms, HSE06 was 0.35 eV off on average (16% of their size). That missed our marks, but beat predicting no change between like cases. The others' mean misses were: HISS 0.36 eV (17%), r²SCAN 0.39 eV (18%). At the Si and Ge of a channel, its barriers counted from H₂ in the gas were on average 0.33 eV too low (21%), and its energies to free an H atom 0.48 eV too high (18%). Some of the measured barriers count from H₂ dissolved in the oxide, which could move that first error by 0.1 eV (6%) either way. Those are all in Si, SiGe, SiC or SiO₂, and no other material's, passivant's or step's energy was checked. r²SCAN's anharmonic X–H stretches were on average 2.6% from 12 measured ones, some of them on free surfaces. That failed our check, as it did no better between like cases than predicting no change. Against 10 measured levels of dangling bonds at Si and SiC under SiO₂, HSE06 was 0.58 eV off on average (28% of the gap). That failed our check, as it did no better between like cases than predicting no change. On Si its +1/0 levels were on average 0.31 eV too low (28%), and its 0/−1 levels 0.13 eV too high (12%). On SiC those of a C adatom over a second-layer C, which may not be the measured centre, were 2.01 eV too high (62%). On the hollow site, which was tried afterwards, its +1/0 level was 0.43 eV too low (13%), and its 0/−1 level 0.92 eV too high (28%). Against 46 measured levels of main-group defects in bulk crystals, placed in the middle of such stacks' channels, HSE06 gave a value for 43, and was 0.13 eV off on average (7% of the gap). That missed our marks, but beat predicting no change between like cases. Against 24 measured levels of transition metals placed likewise, HSE06 was 0.18 eV off on average (13% of the gap). That passed our check. Against 9 measured levels in insulators, which are less surely assigned, HSE06 gave a value for 7, and was 0.54 eV off on average (8% of the insulator's calculated gap), mostly too low. That missed our marks, but beat predicting no change between like cases. Against 36 measured valence offsets at insulators, HSE06 was 0.73 eV off on average (36% of their size), mostly too low. That missed our marks, but beat predicting no change between like cases. HSE06's isotropic hyperfine couplings were a median of 22% from 9 measured ones. That missed our marks, but beat predicting no change between like cases. A 4×4 k-mesh moved r²SCAN's formation energies of seven defects by up to 0.03 eV (about 1%) in a stack on Si that is 12 Å wide, and a Si vacancy's by 0.18 eV (about 5%) in one of 11 Å. The search for forms had one round unless the method says two, and it can miss a lower one, above all in a glass. After one round, a harder search put some charge over 0.1 eV lower in r²SCAN in 18 of 70 random defects, by 0.55 eV on average (19% of those formation energies) and up to 1.3. After two, a third round did so in 8 of 50 others, by 0.47 eV on average (23% of those formation energies) and up to 1.0. A state with fewer than two unpaired electrons had our DFT code's light search for lower electronic states, and its standard one lowered none of 180 such states. In 139 defects, VASP's r²SCAN levels on the same structures differed by 0.02 eV on average (0.8% of the first layer's HSE06 gap). In 73 cases drawn at random, a wider search from another seed found a passivated form over 0.1 eV lower in r²SCAN for 21, by up to 3.44 eV (74% of its binding energy). In 69 cases, VASP's r²SCAN binding energy on the same structures differed by 0.03 eV on average (0.5%).", "notes": ["The stack was built round an H atom at this site, so a larger passivant may have less room than one that was there as the insulator grew.", "In each charge the search preferred forms in which the passivant stays as a cap on that atom. One with other bonds can be lower.", "The lone interstitial: In HSE06's charge +1 it brings the new bonds Si81–F284 and C96–F284. In HSE06's charge −1 it brings the new bonds Si106–F284, Si109–F284 and Si116–F284.", "With the passivant: Other charges were tried only in r²SCAN, which gave none that HSE06 took up. This cell can't show a shallow level.", "With the passivant: The defect may have further levels in its own layer's wider gap, since a charge whose orbital lies in the bands of 4H-SiC can't be kept on it here.", "The interstitial F that some binding energies count from isn't at the named place in every charge. In HSE06 its charge −1 lies 5.1 Å into the 4H-SiC."], "conventions": "Edges, levels and orbitals count from each functional's own valence edge of 4H-SiC, where that layer comes nearest to the bare defect, though a lone interstitial inside that layer counts from the edge at its own place. A built-in field makes that edge vary with depth, which moves any energy that changes the charge. A binding energy is what it takes to remove the passivant, and a reaction energy is negative where passivation gives energy off. An energy at an edge or at mid-gap has the Fermi level there in 4H-SiC, and each defect in its lowest held charge. Atoms keep their numbers in the clean stack, added ones follow those, and z runs across the layers. Each near atom is at its periodic image nearest the defect, so a bond may cross the cell's edge. An IAO charge is an atom's charge in our DFT code's intrinsic atomic orbitals.", "band_edges_eV": {"HSE06": {"4H-SiC": {"valence": 0.0, "conduction": 3.13}, "amorphous SiO₂": {"valence": -2.55, "conduction": 4.92}}, "HISS": {"4H-SiC": {"valence": 0.0, "conduction": 3.67}, "amorphous SiO₂": {"valence": -2.93, "conduction": 5.61}}, "TASK": {"4H-SiC": {"valence": 0.0, "conduction": 2.96}, "amorphous SiO₂": {"valence": -2.38, "conduction": 6.11}}, "r²SCAN": {"4H-SiC": {"valence": 0.0, "conduction": 2.6}, "amorphous SiO₂": {"valence": -2.12, "conduction": 4.25}}, "G₀W₀ from HSE06, in the bulk crystal, on HSE06's scale, with no like correction to the defect's levels": {"known_error": "G₀W₀'s edges aren't shown to be better than the hybrids'. It has no vertex terms or vibrations, its gap of Si is 1.41 eV, or 26% over the 1.12 measured at room temperature, and a start from r²SCAN made seven crystals' gaps 6 to 15% narrower.", "4H-SiC": {"valence": -0.68, "conduction": 3.01}}}, "binding_energy_eV": {"against a free F atom": {"with both in charge 0": {"HSE06": 6.4, "HISS": 6.54, "r²SCAN": 6.59}, "at the valence edge": {"HSE06": 4.86, "HISS": 4.72, "r²SCAN": 5.52}, "at mid-gap": {"HSE06": 6.4, "HISS": 6.54, "r²SCAN": 6.59}, "at the conduction edge": {"HSE06": 6.1, "HISS": 6.17, "r²SCAN": 6.43}}, "against interstitial F, as found at one place 7.3 Å into the 4H-SiC": {"at the valence edge, where HSE06 gives that the charge +1": {"HSE06": 4.7, "r²SCAN": 5.54}, "at mid-gap, where HSE06 gives that the charge −1": {"HSE06": 6.74, "r²SCAN": 6.55}, "at the conduction edge, where HSE06 gives that the charge −1": {"HSE06": 4.87, "r²SCAN": 5.09}}}, "reaction_energy_at_mid-gap_eV": {"exchanging atoms with F₂ molecules": {"HSE06": -5.62, "HISS": -5.89, "r²SCAN": -5.73}, "from HF, giving off 1/2 H₂": {"HSE06": -2.72, "HISS": -2.85, "r²SCAN": -2.92}}, "effect on the gap of 4H-SiC": {"bare, it has a deep level in the gap; with the passivant, it is neutral across the gap": ["HSE06", "HISS", "r²SCAN"]}, "lowest_held_charges_as_the_Fermi_level_rises_through_that_gap": {"bare": {"HSE06": ["+1", "0", "−1"], "HISS": ["+1", "0", "−1"], "TASK": ["+1", "0", "−1"], "r²SCAN": ["+1", "0", "−1"]}, "passivated": {"HSE06": ["0"], "HISS": ["0"], "r²SCAN": ["0"]}}, "charge_transition_levels_eV": {"bare": {"+1/0": {"HSE06": 1.54, "HISS": 1.82, "TASK": 1.16, "r²SCAN": 1.07}, "0/−1": {"HSE06": 2.83, "HISS": 3.31, "TASK": 2.61, "r²SCAN": 2.44}}, "passivated": "No deep level was found."}, "agreement_of_the_functionals": {"spread_of_the_binding_energy_at_mid-gap": "0.19 eV, or 3% of HSE06's binding energy", "all_give_the_reaction_with_the_elements_one_sign": true, "all_give_one_effect_on_the_gap": true}, "bare_at_mid-gap_in_HSE06": [{"charge": "0", "net_spin_moment_mu_B": 1, "atoms": [{"atom": "Si177", "bonds_angstrom": {"C163": 1.895, "C161": 1.901, "C164": 1.902}, "bond_angles_degrees": [109.5, 110.6, 111.8], "iao_charge": 0.75, "iao_charge_in_the_clean_stack": 0.9}], "largest_move_of_a_host_atom_angstrom": {"within 5 Å": 0.02, "beyond": 0.01}, "hirshfeld_spins": {"Si177": 0.59}, "hyperfine_couplings_MHz": [{"atom": "Si177", "isotope": "Si-29", "isotropic": -592.8, "principal_values": [-737.1, -521.0, -520.4]}, {"atom": "C161", "isotope": "C-13", "isotropic": 28.4, "principal_values": [23.0, 23.3, 39.0]}, {"atom": "Si146", "isotope": "Si-29", "isotropic": -29.5, "principal_values": [-34.9, -27.2, -26.3]}, {"atom": "Si149", "isotope": "Si-29", "isotropic": -29.6, "principal_values": [-34.9, -27.3, -26.6]}], "localised_orbitals": [{"eV": 0.98, "spin": "up", "filling": 1.0, "share_on_the_near_atoms": 0.86, "largest_shares": {"Si177": 0.51, "C161": 0.08}}, {"eV": 3.31, "spin": "down", "filling": 0.0, "share_on_the_near_atoms": 0.78, "largest_shares": {"Si177": 0.43}}], "included_correction_for_periodic_images_eV": 0.0}], "passivated_in_HSE06": [{"charge": "0", "net_spin_moment_mu_B": 0, "atoms": [{"atom": "F284", "bonds_angstrom": {"Si177": 1.597}, "iao_charge": -0.53}, {"atom": "Si177", "bonds_angstrom": {"F284": 1.597, "C161": 1.877, "C163": 1.878, "C164": 1.882}, "bond_angles_degrees": [104.8, 108.9, 109.5, 109.9, 111.1, 112.6], "iao_charge": 1.35, "iao_charge_in_the_clean_stack": 0.9}], "new_bonds_angstrom": {"Si177–F284": 1.6}, "largest_move_of_a_host_atom_angstrom": {"within 5 Å": 0.04, "beyond": 0.01}, "included_correction_for_periodic_images_eV": 0.0, "near_atoms_angstrom": {"F284": [-0.02, -0.01, 0.8], "Si177": [0.02, 0.01, -0.8], "C161": [-1.7, -0.54, -1.32], "C164": [0.43, 1.75, -1.38], "C163": [1.32, -1.19, -1.42], "N186": [2.85, -0.48, 0.94], "Si179": [3.01, -0.67, -0.77], "Si174": [-2.99, 0.73, -0.8], "Si176": [0.99, -2.93, -0.8], "O232": [1.31, -2.81, 0.8], "Si173": [-2.12, -2.3, -0.67], "Si169": [-0.85, 3.0, -0.78], "Si180": [2.13, 2.3, -0.78], "O251": [1.88, 2.49, 0.85], "Si210": [2.33, -1.94, 1.7], "Si146": [-1.69, -0.51, -3.24], "O226": [1.57, -1.5, 3.03], "Si149": [0.45, 1.74, -3.28], "Si148": [1.32, -1.21, -3.29]}}], "charges_tried_and_not_held_with_the_passivant": {"r²SCAN": {"+2": "a hole lay in the stack's own filled states, wholly or in part", "+1": "a hole lay in the stack's own filled states, wholly or in part"}}, "run_times": ["r²SCAN relaxation in our DFT code, 18 runs (282 to 284 atoms): 42 to 916 s each on 16 vCPUs (AMD EPYC, Intel Xeon).", "search of the defect's forms with the learned potential PET-MAD, 5 runs (282 to 284 atoms): 247 to 652 s each on 16 vCPUs (AMD EPYC).", "r²SCAN single point with a search for lower states in our DFT code, 8 runs (282 to 284 atoms): 96 to 251 s each on 16 vCPUs (AMD EPYC, Intel Xeon).", "r²SCAN rough single points on the proposed forms in our DFT code, 7 runs (282 to 284 atoms): 16 to 287 s each on 16 vCPUs (AMD EPYC, Intel Xeon).", "HSE06 relaxation in our DFT code, 6 runs (283 to 284 atoms): 237 to 1,111 s each on 16 vCPUs (AMD EPYC, AMD EPYC 9R45, Intel Xeon).", "HSE06 single point with a search for lower states in our DFT code, 4 runs (283 to 284 atoms): 31 to 35 s each on one H100.", "HSE06 relaxation in our DFT code, 3 runs (282 atoms): 15 to 24 s each on one H200.", "HSE06 single point with a search for lower states in our DFT code, 3 runs (282 atoms): 29 to 41 s each on one H200.", "HISS single point with a search for lower states in our DFT code, 4 runs (282 to 283 atoms): 46 to 56 s each on one H200.", "TASK single point with a search for lower states in our DFT code, 4 runs (282 to 283 atoms): 86 to 167 s each on 16 vCPUs (AMD EPYC).", "r²SCAN relaxation in our DFT code, 3 runs (283 to 284 atoms): 10 to 12 s each on one H100.", "relaxations with a learned potential, and not DFT, 8 runs (283 to 284 atoms): 7 to 15 s each on one shared H100.", "HSE06 single point with a search for lower states in our DFT code (283 atoms): 1,277 s on 32 vCPUs (AMD EPYC 9755).", "HISS single point with a search for lower states in our DFT code (283 atoms): 48 s on one H100."]}